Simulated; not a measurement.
{"formula": "Dy2OSeF2", "space_group": "P6_3/m", "property": "orbital make-up of the electronic states", "method": {"name": "r²SCAN, with Löwdin's projections of the states", "program": "our DFT code", "known_error": "In our tests on 61 crystals, our DFT code and VASP agreed within 0.05 eV on a centre and 1 point on a share nine times in ten, but another choice of orbitals often changes a share by 10 to 60% of itself, and typically moves a centre by 0.1 eV, or by 0.3 for an early metal's d and 0.7 for a metal's p."}, "notes": ["Our DFT code projects the states on free atoms' orbitals, made orthogonal by Löwdin's method, and our own script averages over energy, so counts and shares are approximate.", "A shell's centre is the mean energy of the middle 80% of its filled states, over all its element's atoms, and its marks are the means around their 10% and 90% points. Its count includes its share of the bonds, so a formally empty shell has one too.", "What a shell has below the lowest energy that is counted, as in the 2s bands of N, O and F, is left out, so its count can be short.", "Energies are from the valence-band top, and states are counted down to −12 eV. A shell may have gaps between its marks, so its centre is a mean and needn't be a level. Weight in a distant band can pull a mark far out, and the centre too.", "The shares of the highest filled and the lowest empty state are means over any states that are degenerate with them. Those within 0.3 eV can differ, since a flatter band nearby can outweigh that state.", "The rest of the states lies in shells that aren't named, such as most elements' outer s, or in no orbital, as between the atoms. Most metals' empty p shells aren't projected on, so their neighbours' counts and shares take in part of that weight.", "The d shell of Dy is wide enough to take in part of the neighbours' states, so its weight in the filled states can be too high.", "These states are calculated without spin–orbit coupling, which would split Se 4p.", "The remaining notes are on the crystal's structure and ground state.", "Dy is calculated as trivalent, with its 4f electrons held in the core, so their moment and levels are left out. Its PAW file is pslibrary's, regenerated with an added f projector that was set by agreement with VASP.", "The gap in r²SCAN is usually too narrow, but the 4f levels that are left out, above all Pr's and Tb's, can really lie inside a wide gap, and make the real one narrower still."], "values": {"filled_shells": {"Dy 5d": {"electrons_per_atom": 1.3, "centre_eV": -3.95, "lower_mark_eV": -8.6, "upper_mark_eV": -0.8}, "O 2p": {"electrons_per_atom": 4.9, "centre_eV": -2.98, "lower_mark_eV": -3.9, "upper_mark_eV": -1.3}, "Se 4p": {"electrons_per_atom": 4.7, "centre_eV": -1.33, "lower_mark_eV": -3.3, "upper_mark_eV": -0.3}, "F 2p": {"electrons_per_atom": 5.6, "centre_eV": -5.75, "lower_mark_eV": -6.9, "upper_mark_eV": -4.5}}, "shares_within_0.3_eV_of_the_valence_band_top_percent": {"Se 4p": 71, "O 2p": 16, "Dy 5d": 9, "F 2p": 2, "the rest": 3}, "shares_within_0.3_eV_of_the_conduction_band_bottom_percent": {"Dy 5d": 77, "O 2p": 4, "F 2p": 2, "Se 4p": 2, "the rest": 16}, "shares_of_the_highest_filled_state_percent": {"Se 4p": 79, "O 2p": 10, "Dy 5d": 8, "F 2p": 1, "the rest": 1}, "shares_of_the_lowest_empty_state_percent": {"Dy 5d": 72, "O 2p": 5, "Se 4p": 2, "F 2p": 1, "the rest": 20}}, "structure": {"cell": {"a": 13.295, "c": 3.715}, "sites": [["Dy", "6h", 0.0553, 0.2887, 0.25], ["Dy", "6h", 0.1168, 0.6029, 0.25], ["O", "6h", 0.4266, 0.0143, 0.25], ["Se", "6h", 0.4871, 0.281, 0.25], ["F", "6h", 0.0663, 0.7521, 0.25], ["F", "6h", 0.2073, 0.1059, 0.25]], "relaxed_in": "r²SCAN", "starting_structure": "a calculated one from the Materials Project"}, "ground_state": {"method": "r²SCAN", "program": "our DFT code", "energy_above_hull_meV_per_atom": 0, "magnetic_order_without_4f_moments": "none"}, "run_times": {"this_property": ["Our DFT code, r²SCAN single point with density of states (36 atoms, 63 k-points, 375-point k-mesh for the density of states): 74 s on 16 vCPUs (Intel Xeon)."]}}